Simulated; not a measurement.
{"formula": "SrAl3(BO3)4", "space_group": "R32", "property": "orbital make-up of the electronic states", "method": {"name": "r²SCAN, with Löwdin's projections of the states", "program": "our DFT code", "known_error": "In our tests on 61 crystals, our DFT code and VASP agreed within 0.05 eV on a centre and 1 point on a share nine times in ten, but another choice of orbitals often changes a share by 10 to 60% of itself, and typically moves a centre by 0.1 eV, or by 0.3 for an early metal's d and 0.7 for a metal's p."}, "notes": ["Our DFT code projects the states on free atoms' orbitals, made orthogonal by Löwdin's method, and our own script averages over energy, so counts and shares are approximate.", "A shell's centre is the mean energy of the middle 80% of its filled states, over all its element's atoms, and its marks are the means around their 10% and 90% points. Its count includes its share of the bonds, so a formally empty shell has one too.", "What a shell has below the lowest energy that is counted, as in the 2s bands of N, O and F, is left out, so its count can be short.", "Energies are from the valence-band top, and states are counted down to −12 eV. A shell may have gaps between its marks, so its centre is a mean and needn't be a level. Weight in a distant band can pull a mark far out, and the centre too.", "The shares of the highest filled and the lowest empty state are means over any states that are degenerate with them. Those within 0.3 eV can differ, since a flatter band nearby can outweigh that state.", "The rest of the states lies in shells that aren't named, such as most elements' outer s, or in no orbital, as between the atoms. Most metals' empty p shells aren't projected on, so their neighbours' counts and shares take in part of that weight.", "The empty d shell of Sr is projected on for the shares, and not for the counts.", "The d shell of Sr is wide enough to take in part of the neighbours' states, so its weight in the filled states can be too high.", "The remaining notes are on the crystal's structure and ground state.", "By the formula's charges, its anions' p bands have holes, which r²SCAN tends to spread too far. A real crystal would probably trap those, on single anions or between two, and so have a wider gap.", "r²SCAN can choose the wrong magnetic order, or give one to a crystal that really has none."], "caution": "The crystal's structure or ground state is in some doubt; see the notes after the results.", "structure": {"cell": {"a": 9.328, "c": 7.45}, "sites": [["Sr", "3a", 0, 0, 0], ["Al", "9d", 0.5585, 0, 0], ["B", "3b", 0, 0, 0.5], ["B", "9e", 0.4394, 0, 0.5], ["O", "9e", 0.589, 0, 0.5], ["O", "9e", 0.8519, 0, 0.5], ["O", "18f", 0.0361, 0.2256, 0.1982]], "relaxed_in": "r²SCAN", "starting_structure": "a calculated one from the Alexandria database"}, "values": {"filled_shells": {"Al 3p": {"electrons_per_atom": 0.7, "centre_eV": -4.62, "lower_mark_eV": -7.1, "upper_mark_eV": -2.0}, "B 2p": {"electrons_per_atom": 1.0, "centre_eV": -4.61, "lower_mark_eV": -6.4, "upper_mark_eV": -2.3}, "O 2p": {"electrons_per_atom": 5.0, "centre_eV": -2.94, "lower_mark_eV": -6.5, "upper_mark_eV": -0.6}}, "shares_within_0.3_eV_of_the_valence_band_top_percent": {"O 2p": 96, "Sr 4d": 1, "B 2p": 1, "the rest": 2}, "shares_within_0.3_eV_of_the_conduction_band_bottom_percent": {"O 2p": 97, "Sr 4d": 1, "B 2p": 1, "the rest": 1}, "shares_of_the_highest_filled_state_percent": {"O 2p": 97, "Sr 4d": 1, "B 2p": 1, "the rest": 2}, "shares_of_the_lowest_empty_state_percent": {"O 2p": 96, "Sr 4d": 2, "B 2p": 1, "the rest": 1}, "other_spins_edge_below_the_valence_band_top_eV": 0.04, "other_spins_edge_above_the_conduction_band_bottom_eV": 6.84, "top_and_bottom_have_opposite_spins": false}, "ground_state": {"method": "r²SCAN", "program": "our DFT code", "energy_above_hull_meV_per_atom": 64, "magnetic_order": "ferromagnetic", "kind_of_order_is_decided_in_this_method": false}, "notes_on_the_results": {"notes": ["The remaining notes are on the crystal's structure and ground state.", "The magnetic order is undecided, since a rougher run with opposed spins, which are slight within the atomic spheres, ended near or below parallel spins and wasn't followed up."]}, "run_times": {"this_property": ["Our DFT code, r²SCAN single point with density of states, 2 runs (20 atoms, 6×6×6 k-mesh, 10×10×10 k-mesh for the density of states, spin-polarised): 47 to 52 s each on 16 vCPUs (AMD EPYC).", "Of these, the runs added for the analysis of the shells (methods run: r²SCAN) used 14 vCPU-minutes.", "Of these, the runs added for the analysis of the band edges (methods run: r²SCAN) used 13 vCPU-minutes.", "A calculation may also rest on runs that weren't added for it."]}}